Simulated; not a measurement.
{"title": "On MgCl₂(10-14), one Mg atom takes 1 Br in exchange for the surface's halide", "sort": "ligand exchange", "process": "A model of a step in thermal atomic layer etching. Materials and reagents are varied systematically, so this pair needn't be a known or workable etch.", "surface": "MgCl₂(10-14). The reacting atom is one of the top Mg atoms, chosen for its low coordination. It starts with 5 Cl as neighbours, of which no Cl is terminal.", "notation": "Each energy is that of its equation's right side less the left, so it's negative where energy is released. What isn't in square brackets is a gas.", "series": [{"series": "On chlorides, heavier halides and chlorinated surfaces, a metal atom takes 1 Br in exchange for the surface's halide", "what_changes": "the surface", "here": "MgCl₂(10-14)"}, {"series": "On the (10-14) face of a dichloride of the CdCl₂ type, a metal atom takes 1 Br in exchange for the surface's halide", "what_changes": "the compound", "here": "MgCl₂"}, {"series": "On MgCl₂(10-14), one Mg atom takes 1 of an anionic ligand in exchange for the surface's halide", "what_changes": "the ligand", "here": "Br"}, {"series": "On MgCl₂(10-14), one Mg atom takes one Br after another", "what_changes": "their number", "here": 1}], "method": {"slab": "The slab was cut from the crystal, at r²SCAN+rVV10's lattice, as a stoichiometric and nonpolar one whose ending the learned potential PET-MAD chose. Both its sides were relaxed in r²SCAN+rVV10 before its lowest atoms were held. For this record DFT relaxed all but the 18 held atoms of the slab's 72 (Mg₂₄Cl₄₈), in a periodic cell of 13.03 by 13.03 Å at 113° (1.56 nm²) that is 27.5 Å high.", "dft": "Plane-wave PAW DFT in our DFT code, with a cutoff of 570 eV (around which the plane waves fade out), the Γ point alone, Gaussian smearing of 0.02 eV and a dipole correction. Each gas is one molecule in a box, at the same cutoff. Structures were converged on r²SCAN+rVV10's own forces, to 0.03 eV/Å unless a doubt says otherwise, by our optimiser, in which a learned potential only chooses the next point. Each energy is then a single point with a search for lower electronic states, magnetic ones included. The values in HSE06-D3(BJ), rev-vdW-DF2, RPBE and ωB97M-V are such single points on r²SCAN+rVV10's structures, and not those methods' own minima or saddles. RPBE has no dispersion term, so can put a state that dispersion binds, as it does a large adsorbed molecule, far too high. The values on a finer k-mesh are single points on the same structures.", "search": "Each changed surface was searched with the potential PET-MAD-S 1.6, learned from r²SCAN without spin, with D3(BJ) added, in 144 to 480 relaxations from random starts, short hot dynamics, ligands placed anew and hops of anions. Only forms in which every ligand is whole and bonded to the reacting atom, and no other metal atom has moved by over 1.6 Å, were counted. Those counts include a deeper search, from new starts and with more moves of anions, for the surface without its Mg atom and 2 Cl. The vacancy was also searched without the limit on moves, which gained 0.1 eV at most. Molecules' shapes and spins were searched with the learned potential OrbMol-v2. DFT relaxed the lowest one or few of each, and its own lowest is given. A lower form may exist.", "crystal": "The bulk crystal is MgCl₂ in the space group R-3m, relaxed in r²SCAN+rVV10, with a 7×7×7 mesh of k-points."}, "known_errors": ["This sort missed our check against the temperatures at which chlorosilanes and TiCl₄ begin to etch fluoride powders, which tests only an order. Over 17 cases, the energy of an atom's whole removal from one flat face in r²SCAN+rVV10 put 28 of 38 like pairs (74%) in the measured order, where the mark was 75% and chance gives 50%. Those cases rest on seven slabs, and no other ligand or sort of surface was tested.", "A search with twice the effort and another seed led DFT to a form of one of the changed surfaces over 0.1 eV lower in 11 of 46 repeated cases (by up to 1.33 eV). Those repeats were made without any deeper search. On halides, slabs with 1.5 to 2.1 times the atoms changed 12 cases' energies by 0.076 eV on average (2.1% of their mean size), and by at most 0.22. VASP, on the same structures and where it found the same total moments, changed 26 cases' energies by 0.035 eV on average (1.3% of their mean size), and by at most 0.18. A finer k-mesh changed 24 cases' energies by 0.007 eV on average (0.2% of their mean size), and by at most 0.08.", "With two or more ligands on the atom, one search alone can miss a far lower form. ", "Molecules and crystals passed our check of the changes between like cases, against measured or tabulated enthalpies, which include the vibrations that these energies lack. r²SCAN+rVV10's mean errors, with their shares of the enthalpies' mean size, were 0.17 eV (5%) for 19 sublimations of halides, 0.10 eV (9%) for 13 gaseous dimers and adducts, 0.31 eV (33%) for 9 gas reactions that each exchange two to four F for Cl (half of it from InF₃ alone) and 0.33 eV (35%) for 4 reactions that form gaseous acetylacetonates. In the first two groups its values mostly lie above the enthalpies. On r²SCAN+rVV10's structures the four shares were 4, 8, 50 and 52% in HSE06-D3(BJ); 11, 10, 39 and 46% in rev-vdW-DF2; 43, 42, 41 and 53% in RPBE; 4, 5, 35 and 24% in ωB97M-V.", "Energies are electronic ones, extrapolated to no smearing, with no zero-point, thermal or entropy terms and no spin–orbit coupling. They hold for this slab and coverage, and the slab's size wasn't varied for this case.", "These are differences between minima. No barrier was calculated, nor any decomposition of the ligands, and each gas is the one written molecule, though some would condense or form larger ones."], "values": [{"quantity": "energy to take up the last ligand from its acid", "definition": "[the starting surface] + HBr → [the surface with 1 Br on its Mg atom and 1 Cl fewer] + HCl", "eV": {"r²SCAN+rVV10": -0.02, "HSE06-D3(BJ)": -0.08, "rev-vdW-DF2": 0.01, "RPBE": 0.05, "ωB97M-V": -0.03, "r²SCAN+rVV10 on a finer k-mesh": -0.02}, "agreement": "The 4 methods with dispersion lie on both sides of zero, and span 0.09 eV."}, {"quantity": "energy for the atom to leave with its ligands", "definition": "[the surface with 1 Br on its Mg atom and 1 Cl fewer] → [the surface without its Mg atom and 2 Cl] + MgClBr", "eV": {"r²SCAN+rVV10": 3.31, "HSE06-D3(BJ)": 3.45, "rev-vdW-DF2": 2.98, "RPBE": 1.84, "ωB97M-V": 3.33, "r²SCAN+rVV10 on a finer k-mesh": 3.32}, "agreement": "The 4 methods with dispersion agree on the sign, and span 0.47 eV, or 14% of r²SCAN+rVV10's value. RPBE, without dispersion, has the same sign as r²SCAN+rVV10."}, {"quantity": "energy for the atom to leave as its plain halide", "definition": "[the starting surface] → [the surface without its Mg atom and 2 Cl] + MgCl₂", "eV": {"r²SCAN+rVV10": 3.39, "HSE06-D3(BJ)": 3.48, "rev-vdW-DF2": 3.07, "RPBE": 1.98, "ωB97M-V": 3.39, "r²SCAN+rVV10 on a finer k-mesh": 3.39}, "agreement": "The 4 methods with dispersion agree on the sign, and span 0.41 eV, or 12% of r²SCAN+rVV10's value. RPBE, without dispersion, has the same sign as r²SCAN+rVV10."}, {"quantity": "energy of the whole removal from this site", "definition": "[the starting surface] + HBr → [the surface without its Mg atom and 2 Cl] + MgClBr + HCl", "eV": {"r²SCAN+rVV10": 3.29, "HSE06-D3(BJ)": 3.37, "rev-vdW-DF2": 2.99, "RPBE": 1.89, "ωB97M-V": 3.3, "r²SCAN+rVV10 on a finer k-mesh": 3.3}, "agreement": "The 4 methods with dispersion agree on the sign, and span 0.38 eV, or 12% of r²SCAN+rVV10's value. RPBE, without dispersion, has the same sign as r²SCAN+rVV10."}, {"quantity": "energy of the whole removal from the bulk crystal", "definition": "[one Mg atom's share of the bulk crystal] + HBr → MgClBr + HCl", "eV": {"r²SCAN+rVV10": 2.62, "HSE06-D3(BJ)": 2.68, "rev-vdW-DF2": 2.34, "RPBE": 1.44, "ωB97M-V": 2.61}, "agreement": "The 4 methods with dispersion agree on the sign, and span 0.34 eV, or 13% of r²SCAN+rVV10's value. RPBE, without dispersion, has the same sign as r²SCAN+rVV10."}], "states": {"about": "All of these are r²SCAN+rVV10's, unless a key names another method. An atom's number is its place in the cell, and a bonded neighbour is any atom within about 1.3 times the sum of the covalent radii. A slab's gap and edges are those of the whole thin slab at its k-points, surface states and underside included, so they aren't the material's own. Where a molecule has no bound empty level, its LUMO is a state of its box. The dipole is the whole cell's, and is positive where its positive end is on top. Numbers differ from state to state. Positions are those of the reacting atom, its ligands and their bonded neighbours, or of the atoms around a vacancy, with the vacuum along +z.", "each": [{"state": "the starting surface", "formula": "Mg₂₄Cl₄₈", "bonded_neighbours_Å": {"Mg24": "Cl66 2.39, Cl61 2.39, Cl48 2.44, Cl58 2.56, Cl59 2.56"}, "bonds_that_tie_it_to_the_surface_Å": {"Mg24": [2.39, 2.39, 2.44, 2.56, 2.56]}, "bader_charges_e": {"Mg24": 1.74}, "gap_eV": {"r²SCAN+rVV10": 6.11, "HSE06-D3(BJ)": 6.69}, "band_edges_from_the_vacuum_eV": {"r²SCAN+rVV10": {"highest_filled": -7.84, "lowest_empty": -1.73}, "HSE06-D3(BJ)": {"highest_filled": -8.43, "lowest_empty": -1.74}}, "dipole_e_Å": 0.01, "positions_Å": "Mg24 9.83 1.74 13.87; Cl48 9.98 1.96 11.45; Cl58 9.31 4.24 13.98; Cl59 12.34 2.24 13.98; Cl61 10.53 -0.49 14.39; Cl66 7.51 1.51 14.39"}, {"state": "the surface with 1 Br on its Mg atom and 1 Cl fewer", "formula": "Mg₂₄BrCl₄₇", "other_starts_relaxed_by_dft_lie_higher_by_eV": [0.01], "bonded_neighbours_Å": {"Mg24": "Cl65 2.39, Cl48 2.44, Cl57 2.54, Cl58 2.57, Br72 2.54"}, "bonds_that_tie_it_to_the_surface_Å": {"Mg24": [2.39, 2.44, 2.54, 2.57]}, "ligands'_bonds_to_metal_atoms_Å": ["Br: Br72–Mg15 2.54, Br72–Mg24 2.54"], "rise_from_its_starting_place_Å": 0.02, "bader_charges_e": {"Mg24": 1.73, "Br72": -0.83}, "gap_eV": {"r²SCAN+rVV10": 5.74, "HSE06-D3(BJ)": 6.26}, "band_edges_from_the_vacuum_eV": {"r²SCAN+rVV10": {"highest_filled": -7.5, "lowest_empty": -1.76}, "HSE06-D3(BJ)": {"highest_filled": -8.03, "lowest_empty": -1.77}}, "dipole_e_Å": -0.02, "positions_Å": "Mg15 12.89 -0.27 13.90; Mg24 9.80 1.76 13.89; Cl48 9.97 1.96 11.46; Cl57 9.30 4.25 13.98; Cl58 12.32 2.22 13.98; Cl65 7.46 1.53 14.38; Br72 10.46 -0.60 14.56"}, {"state": "HBr", "formula": "HBr", "bonded_neighbours_Å": {"H1": "Br2 1.42"}, "bader_charges_e": {"H1": 0.13, "Br2": -0.13}}, {"state": "HCl", "formula": "HCl", "bonded_neighbours_Å": {"H1": "Cl2 1.28"}, "bader_charges_e": {"H1": 0.29, "Cl2": -0.29}}, {"state": "the surface without its Mg atom and 2 Cl", "formula": "Mg₂₃Cl₄₆", "bonded_neighbours_Å": {"Cl46": "Mg20 2.39, Mg17 2.39", "Cl63": "Mg23 2.30, Mg17 2.50", "Cl57": "Mg15 2.29, Mg20 2.50", "Mg17": "Cl46 2.39, Cl63 2.50, Cl49 2.51, Cl56 2.58, Cl44 2.59, Cl32 2.61", "Mg23": "Cl63 2.30, Cl62 2.34, Cl56 2.39, Cl54 2.40", "Mg15": "Cl57 2.29, Cl59 2.34, Cl47 2.39, Cl58 2.40", "Cl56": "Mg23 2.39, Mg14 2.50, Mg17 2.58", "Mg14": "Cl44 2.46, Cl31 2.47, Cl40 2.47, Cl56 2.50, Cl41 2.53, Cl54 2.54"}, "gap_eV": {"r²SCAN+rVV10": 5.61, "HSE06-D3(BJ)": 6.21}, "dipole_e_Å": 0.23, "positions_Å": "Mg14 6.40 6.47 11.41; Mg15 13.34 -0.01 13.90; Mg17 9.42 4.27 11.63; Mg23 6.79 4.21 13.86; Cl46 9.98 1.95 11.47; Cl56 6.86 4.01 11.48; Cl57 12.39 2.07 14.11; Cl63 9.07 4.16 14.10"}, {"state": "MgClBr", "formula": "MgBrCl", "bonded_neighbours_Å": {"Mg1": "Cl2 2.17, Br3 2.31"}, "bader_charges_e": {"Mg1": 1.68, "Cl2": -0.85, "Br3": -0.83}, "homo_lumo_gap_eV": {"r²SCAN+rVV10": 5.49, "HSE06-D3(BJ)": 5.91}, "positions_Å": "Mg1 8.02 8.00 8.43; Cl2 8.52 7.88 6.32; Br3 7.50 8.12 10.68"}, {"state": "MgCl₂", "formula": "MgCl₂", "bonded_neighbours_Å": {"Mg1": "Cl3 2.17, Cl2 2.17"}, "bader_charges_e": {"Mg1": 1.7, "Cl3": -0.85}}]}, "run_times": ["r²SCAN+rVV10 relaxation in our DFT code, with the learned potential PET-MAD choosing the steps, 5 runs (69 to 72 atoms): 25 to 43 s each on 16 vCPUs (AMD EPYC).", "r²SCAN+rVV10 single point in our DFT code, with a search for lower electronic states, 9 runs (69 to 72 atoms): 40 to 113 s each on 16 vCPUs (AMD EPYC).", "search for low forms with the learned potential PET-MAD and D3(BJ), 5 runs (69 to 72 atoms): 522 to 1,214 s each on 16 vCPUs (AMD EPYC, Intel Xeon).", "search for low forms with the learned potential PET-MAD and D3(BJ) (72 atoms): 711 s on 32 vCPUs (AMD EPYC).", "rev-vdW-DF2 single point in our DFT code, with a search for lower electronic states, 4 runs (69 to 72 atoms): 30 to 36 s each on 16 vCPUs (AMD EPYC).", "RPBE single point in our DFT code, with a search for lower electronic states, 4 runs (69 to 72 atoms): 20 to 24 s each on 16 vCPUs (AMD EPYC).", "HSE06-D3(BJ) single point in our DFT code, with a search for lower electronic states, 4 runs (69 to 72 atoms): 12 to 16 s each on one H200.", "ωB97M-V single point in our DFT code, with a search for lower electronic states, 4 runs (69 to 72 atoms): 24 to 29 s each on one H200.", "search for a molecule's low forms with the learned potential OrbMol-v2, 4 runs (2 to 3 atoms): 8 to 14 s each on 8 vCPUs (AMD EPYC, Intel Xeon).", "r²SCAN+rVV10 relaxation of a molecule in our DFT code, with the learned potential OrbMol-v2 choosing the steps, 4 runs (2 to 3 atoms): 13 to 18 s each on 16 vCPUs (AMD EPYC).", "r²SCAN+rVV10 single point of a molecule in our DFT code, with a search for lower electronic states, 8 runs (2 to 3 atoms): 30 to 82 s each on 8 vCPUs (AMD EPYC, Intel Xeon).", "rev-vdW-DF2 single point of a molecule in our DFT code, with a search for lower electronic states, 4 runs (2 to 3 atoms): 19 to 26 s each on 8 vCPUs (AMD EPYC).", "RPBE single point of a molecule in our DFT code, with a search for lower electronic states, 4 runs (2 to 3 atoms): 9 to 13 s each on 8 vCPUs (AMD EPYC).", "HSE06-D3(BJ) single point of a molecule in our DFT code, with a search for lower electronic states, 4 runs (2 to 3 atoms): 17 to 64 s each on 8 vCPUs (AMD EPYC, Intel Xeon).", "ωB97M-V single point of a molecule in our DFT code, with a search for lower electronic states, 4 runs (2 to 3 atoms): 52 to 142 s each on 8 vCPUs (AMD EPYC, Intel Xeon).", "r²SCAN+rVV10 single point of the bulk crystal in our DFT code, with a search for lower electronic states (3 atoms): 4 s on 16 vCPUs (AMD EPYC).", "rev-vdW-DF2 single point of the bulk crystal in our DFT code, with a search for lower electronic states (3 atoms): 4 s on 16 vCPUs (AMD EPYC).", "RPBE single point of the bulk crystal in our DFT code, with a search for lower electronic states (3 atoms): 4 s on 16 vCPUs (AMD EPYC).", "HSE06-D3(BJ) single point of the bulk crystal in our DFT code, with a search for lower electronic states (3 atoms): 69 s on 16 vCPUs (AMD EPYC).", "ωB97M-V single point of the bulk crystal in our DFT code, with a search for lower electronic states (3 atoms): 16 s on one H200."]}